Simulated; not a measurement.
{"formula": "MgSb2O4", "space_group": "P4_2/mbc", "property": "Bader charges", "method": {"name": "r²SCAN, with Bader's analysis of the density", "program": "our DFT code", "known_error": "In our tests on over 100 crystals, our DFT code's and VASP's mean charges of an element differed by 0.01 e in the median, and by about 0.3 e at most, in perchlorates, where our DFT code's match a calculation with all the electrons."}, "notes": ["Sites are numbered by element in the order of the structure's list, and are given only where an element's atoms differ by 0.05 e or more.", "A Bader charge is not an oxidation state: in a salt it's usually smaller, and in an alloy it also counts how the atoms share the space.", "Our own script averages the atoms' charges, and gives any maximum of the density on a bond between two like atoms of a non-metal or metalloid to those atoms.", "The values leave out spin–orbit coupling.", "The remaining notes are on the crystal's structure and ground state.", "The gap in r²SCAN is typically 20 to 30% too narrow, by our tests."], "values": {"mean_charges_e": {"Mg": 1.76, "Sb": 1.9, "O": -1.39}, "charges_of_unlike_sites_e": {"O1": -1.35, "O2": -1.43}, "mean_basin_volumes_Å3": {"Mg": 4.6, "Sb": 22.4, "O": 14.6}}, "structure": {"cell": {"a": 8.506, "c": 5.957}, "sites": [["Mg", "4d", 0, 0.5, 0.25], ["Sb", "8h", 0.1651, 0.1751, 0], ["O", "8g", 0.1773, 0.6773, 0.25], ["O", "8h", 0.1341, 0.4002, 0]], "relaxed_in": "r²SCAN", "starting_structure": "a calculated one from the Materials Project"}, "ground_state": {"method": "r²SCAN", "program": "our DFT code", "energy_above_hull_meV_per_atom": 0, "magnetic_order": "none"}, "run_times": {"this_property": ["Our DFT code, r²SCAN single point with Bader charges (28 atoms, 90 k-points): 28 s on 4 vCPUs (AMD EPYC)."]}}